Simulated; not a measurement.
{"formula": "Cs2YbCl4", "space_group": "I4/mmm", "property": "electric field gradients and quadrupole couplings", "method": {"name": "r²SCAN+rVV10", "program": "dft", "known_error": "In our tests on 74 crystals, 83 quadrupole couplings of various elements lay typically 10% from the measured ones, and within 25% four times in five, though small ones can be far off."}, "notes": ["The gradients are for atoms at rest. Vzz is the tensor's principal value of largest size. A coupling is the size of eQVzz/h, for the isotope's tabulated quadrupole moment Q (Stone, IAEA, INDC(NDS)-0833, 2021). A site's number counts its element's sites in the structure's order.", "Spin–orbit coupling is left out, which can move the gradients at and beside Yb. In our tests it moved some heavy elements' by next to nothing, and Bi's in Bi₂Se₃ by over half.", "The remaining notes are on the crystal's structure and ground state.", "r²SCAN binds trivalent Yb too weakly, by about 0.6 eV for each Yb atom beyond its usual error, and divalent YbCl₂ by 0.4, in our tests against measurement.", "r²SCAN puts ytterbium's filled 4f states too high, so the real gap may be much wider than r²SCAN's.", "The ground state's two gaps alone don't show whether spin–orbit coupling has inverted the bands.", "With spin–orbit coupling a gap in r²SCAN+rVV10 is usually too narrow, unless the bands are inverted, so it needn't be nearer the real one than the gap without."], "values": {"sites": {"Cs": {"Vzz_1e21_V_per_m2": -2.26, "asymmetry": 0.0, "isotope": "133Cs", "quadrupole_coupling_size_MHz": 0.188, "highest_NQR_line_MHz": 0.04}, "Yb": {"Vzz_1e21_V_per_m2": null}, "Cl1": {"Vzz_1e21_V_per_m2": 2.86, "asymmetry": 0.34, "Vzz_axis": "at right angles to c (towards a neighbouring Yb)", "isotope": "35Cl", "quadrupole_coupling_size_MHz": 5.64, "highest_NQR_line_MHz": 2.87}, "Cl2": {"Vzz_1e21_V_per_m2": 1.32, "asymmetry": 0.0, "Vzz_axis": "along c (towards a neighbouring Yb)", "isotope": "35Cl", "quadrupole_coupling_size_MHz": 2.6, "highest_NQR_line_MHz": 1.3}}}, "structure": {"cell": {"a": 5.325, "c": 17.134}, "sites": [["Cs", "4e", 0, 0, 0.3571], ["Yb", "2a", 0, 0, 0], ["Cl", "4c", 0, 0.5, 0], ["Cl", "4e", 0, 0, 0.1585]], "relaxed_in": "r²SCAN+rVV10", "starting_structure": "a calculated one from the Materials Project"}, "ground_state": {"method": "r²SCAN+rVV10", "program": "dft", "energy_above_hull_meV_per_atom": 6, "magnetic_order": "none"}, "notes_on_the_results": {"notes": ["In 10²¹ V/m², Vzz comes out as −3.06 (asymmetry 0.00) at Yb. That isn't given as a value, since the f shell may be partly filled, and this calculation can't be relied on for which of its orbitals are filled.", "By Löwdin's projections, Cl1's p orbital along the axis of Vzz holds 1.79 electrons, and the two across it 1.81 each on average; Cl2's p orbital along the axis of Vzz holds 1.81 electrons, and the two across it 1.84 each on average. These counts move charge from anions to cations, so they compare only between sites with like neighbours, and to about 0.03 electron. In our tests an imbalance of under 0.2 electron followed the gradient poorly."]}, "run_times": {"this_property": ["r²SCAN+rVV10 single point with electric field gradients (7 atoms, 147 k-points): 15 s on 4 vCPUs (AMD EPYC).", "r²SCAN+rVV10 single point (7 atoms, 147 k-points): 15 s on 4 vCPUs (AMD EPYC).", "Together these used 2.0 vCPU-minutes."]}}